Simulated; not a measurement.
{"formula": "SrNi3(CO3)4", "space_group": "R32", "property": "a calculation that gave no result", "of": {"calculation": "magnetocrystalline anisotropy", "settings": {"functional": "r2SCAN", "self-consistent": false}}, "method": {"name": "magnetocrystalline anisotropy, for the crystal as relaxed in r²SCAN+U (U = 2.4 eV on Ni)", "program": "dft"}, "notes": ["The remaining notes are on the crystal's structure and ground state.", "In our tests on oxides of divalent Mn or Ni, the gap in r²SCAN with a U was mostly too narrow, by up to 1.8 eV.", "r²SCAN+U can choose the wrong magnetic order, or give one to a crystal that really has none."], "caution": "The crystal's structure or ground state is in some doubt; see the notes after the results.", "structure": {"cell": {"a": 9.537, "c": 7.835}, "sites": [["Sr", "3a", 0, 0, 0], ["Ni", "9d", 0.5462, 0, 0], ["C", "3b", 0, 0, 0.5], ["C", "9e", 0.4515, 0, 0.5], ["O", "9e", 0.588, 0, 0.5], ["O", "9e", 0.8648, 0, 0.5], ["O", "18f", 0.0123, 0.2118, 0.1899]], "relaxed_in": "r²SCAN+U (U = 2.4 eV on Ni)", "starting_structure": "a calculated one from the Alexandria database"}, "ground_state": {"method": "r²SCAN+U", "program": "dft", "energy_above_hull_meV_per_atom": 37, "magnetic_order": "ferrimagnetic", "kind_of_order_is_decided_in_this_method": false}, "notes_on_the_results": {"notes": ["The anisotropy is not settled, since the spins' response to spin–orbit coupling comes out unstable. An unstable response may be the method's fault, or the calculated collinear order may be no minimum.", "The remaining notes are on the crystal's structure and ground state.", "The magnetic order is undecided, since the lowest states are too close to rank with confidence.", "The gap depends on the order: in r²SCAN+U and on the same k-points, another state, with opposed spins and no net moment, has a gap that is 0.06 eV wider."]}, "run_times": {"this_calculation": ["r²SCAN single point with force-theorem magnetic anisotropy, stopped by an error, 3 runs (20 atoms, 54 k-points, spin-polarised): 46 to 68 s each on 16 vCPUs (AMD EPYC), summing to 3.0 min."]}}